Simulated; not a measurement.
{"step": "Rh(cod)(Cp)* + O* → Rh(Cp)* + cyclo[CH(O)CH2CH2CHCHCH2CH2CH]*", "covered_by": "O*, 14 in the cell, or 7.9 a nm²", "abbreviations": {"cod": "1,5-cyclooctadiene, C8H12", "Cp": "cyclopentadienyl, C5H5"}, "face": "Rh(211)", "about": "Part of a network of reactions for the thermal atomic layer deposition of Rh on itself. The slab was cut from the crystal at rev-vdW-DF2's lattice (a = 3.811 Å), and is 8.4 Å thick, with its lowest 50% of atoms held. It has (111) terraces three atoms wide, between (100) steps. In rev-vdW-DF2's tests of this slab with Cl, CO and an adatom, a finer k-mesh than the energies' moved an energy of adsorption by up to 0.02 eV (1.3%), a wider cell (where the site was the same) by 0.006 eV (0.4%), and more held layers by 0.03 eV (1.7%), where the percentages are of those energies' mean size. The clean slab has no moment in rev-vdW-DF2, but r²SCAN+rVV10 has a magnetic state that is 2 meV an atom lower, which isn't used.", "method": "Plane-wave PAW DFT in our DFT code. rev-vdW-DF2 made the structures and vibrations, from starts that learned potentials proposed, and r²SCAN+rVV10, optB88-vdW and RPBE are single points on those structures. optB88-vdW is close kin to rev-vdW-DF2, so their agreement shows little. RPBE has no dispersion, so it binds large fragments too weakly, to the slab and to each other. A star marks what is adsorbed. Energies are electronic, with no zero-point energy unless they say so. PET-MAD ran with D3 dispersion. The slab is Rh120, with its lowest 60 atoms held, in a cell of 1.78 nm² by 27.5 Å, with a dipole correction. Its k-mesh is 2×2 shifted for structures and 2×2 shifted for energies, which are extrapolated from a Gaussian smearing of 0.2 eV. Each energy had a search for lower electronic states. rev-vdW-DF2's also tested for a magnet, and the other methods have spin only where it found one. In a bond or a structure the slab's atoms are marked (s) and the layer's (l), and z is from the slab's highest atom under the layer alone. Atoms count as bonded within 1.22 times the sum of their covalent radii plus 0.1 Å, and hollows of different stacking aren't told apart. Wavenumbers are with the slab held still, so by the reduced mass the stretch of a bond to one of its atoms is too low, by up to about half where that atom is much the lighter. The layer is held still too, so the stretch of a heavy atom's bond to one of its light atoms can be several times too low. The layer's copies are spectators, and whatever the equation names is added to them. Every structure has that same count, which stay whole on the slab but are arranged anew, and its energy is taken against the layer alone, as its own search arranged it, which needn't be the lowest way. What is added can squeeze the spectators into the rest of a small cell, which can cost more than on a wide face at this coverage. Only a metal atom that is added, bare or in a complex, may bond to spectators, and not if one of its ligands is their like. Any other bond to one counts as another species, and so as another step. Whether such a layer would form, or last at a process's temperature, isn't tested here. Each reactant and product is at its lowest found, in a cell of its own with the whole layer. But Rh(cod)(Cp)* was sought by landing the free molecule, so a lower form may lie behind a barrier. A path may pass through such a form, and the values still count from the given one.", "the_layer_alone_in_rev-vdW-DF2": {"copies_by_their_bonds": {"O to 3 Rh": 13, "O to 2 Rh": 1}}, "search": "The learned potential PET-MAD began 64 scans, and refined the lowest. DFT tried 3 of its lowest paths, and a lower one may exist. Moves between sites, of the spectators too, are taken to be faster than the step.", "known_errors": ["Against 15 barriers of small molecules on Ru, Rh, Ir and NiAl, derived from measurements (three are those of functionals that match molecular beams, one of them RPBE), the mean absolute error was 0.41 eV (46% of the mean size) in rev-vdW-DF2, 0.50 (55%) in r²SCAN+rVV10, 0.35 (39%) in optB88-vdW and 0.16 (18%) in RPBE. On average rev-vdW-DF2 put the 7 from the gas 0.56 eV (77%) too low, the 5 splittings on the surface 0.29 eV (31%) too low and the 3 recombinations 0.28 eV (22%) too high. In rev-vdW-DF2, 29 differences between them of over 0.2 eV (0.87 on average) were 58% off, and 86% had the right sign. So rev-vdW-DF2 missed our pass mark (0.2 eV and 25%, with differences under 50% off and 85% right in sign). RPBE met it. Trends between faces are barely tested. No measured case had a halogen, a precursor or a large ligand, or was on Mo or a silicide.", "In all 26 whole reactions that were checked against tabulated enthalpies (of metal halides, carbonyls and RuO₄), all four methods put the way from the gaseous precursor to the film too far uphill, by a mean 1.6 to 1.9 eV a molecule (47% to 57% of the mean size). Their spread doesn't show this error, and how it's shared among the steps is unknown.", "That check is of clean faces. Among spectators only two values were checked, water's binding among O on Ru and CO's barrier to burning among O on Rh (with 0.44 of a layer, against the measured 0.5), and the mean absolute error was 0.18 eV (20% of the mean size) in rev-vdW-DF2, 0.33 (37%) in r²SCAN+rVV10, 0.18 (21%) in optB88-vdW and 0.27 (30%) in RPBE. These are too few for a pass.", "A lower arrangement may exist. A fragment that is no step's reactant has seldom had such a start.", "Of 161 random states and tops on covered faces, a search twice as long from another seed found one lower by over 0.1 eV for 29 (18%), by 1.12 eV at most, and only a higher one for 25. It found one for 1 of the 2 that had none.", "In 14 random cases with no spin in the narrower cells, VASP's r²SCAN+rVV10 gave the saddles' heights over their two ends within 0.008 eV of this program's on average (1.0% of their mean size), and 0.04 eV at worst."], "outcome": "The top is a saddle that was converged on DFT's forces, with a negative curvature along its mode. DFT relaxations from its two sides gave the structures before and after it. Those could stop at 0.05 eV/Å, so either may be a shelf and no true minimum. It's the highest point of a path of several stages, not all of which DFT followed.", "top_above_the_reactants_eV": {"covered": {"rev-vdW-DF2": 1.54, "optB88-vdW": 1.34}}, "rates": {"about": "By transition-state theory, at kT/h over the highest in free energy of the top and the two sides, with no tunnelling, diffusion or count of equivalent paths. Where two fragments meet, a constant is per site, and is to be multiplied by both coverages. The adsorbate's atoms vibrate harmonically on a rigid slab, with imaginary modes and those under 50 cm⁻¹ raised to that, which understates the entropy of what is loosely bound. They leave out the layer's own vibrations and the entropy of its arrangements. The products apart have no energy here, so no rise to them is counted.", "°C": [200, 300, 400], "forward": {"rev-vdW-DF2_zero_point_change_to_the_top_eV": 0.04, "rev-vdW-DF2_prefactor_over_the_top_at_300_°C_per_s": "1.3e+14", "log10_rate_constant_per_s": {"rev-vdW-DF2": [-2.7, 0.3, 2.4], "r²SCAN+rVV10": [-8.8, -4.8, -1.9], "optB88-vdW": [-0.5, 2.1, 3.9], "RPBE": [13.0, 13.1, 13.1], "range": [21.8, 17.9, 15.0], "range_without_RPBE": [8.3, 6.9, 5.8]}}}, "in_rev-vdW-DF2": {"apart": {"Rh(cod)(Cp)*": "Rh to 5 Rh; C to 1 Rh (×5)", "O*": "O to 3 Rh"}, "along_the_path": {"before": {"eV_against_the_top_on_the_structures_mesh": -0.29, "parting_Rh1–C4_Å": 2.16, "forming_C2–O32_Å": 2.71, "bonded": "O to 2 Rh"}, "top": {"eV_against_the_top_on_the_structures_mesh": 0.0, "parting_Rh1–C4_Å": 2.18, "forming_C2–O32_Å": 2.2, "bonded": "O to 2 Rh; Rh to a spectator's O"}, "after": {"eV_against_the_top_on_the_structures_mesh": -0.88, "forming_C2–O32_Å": 1.44, "bonded": "O to 2 Rh; Rh to a spectator's O"}}, "at_the_top": {"bonds_to_the_slab_Å": {"O32–Rh(s)": [1.95, 1.98]}, "own_bonds_Å": {"Rh1–C4": 2.18, "C2–C4": 1.41, "C4–C6": 1.51, "C6–C9": 1.54, "Rh1–C12": 2.23, "C9–C12": 1.51, "Rh1–C14": 2.2, "C12–C14": 1.4, "C14–C16": 1.52, "C2–C19": 1.5, "C16–C19": 1.55, "Rh1–C22": 2.24, "Rh1–C24": 2.26, "C22–C24": 1.45, "Rh1–C26": 2.29, "C24–C26": 1.41, "Rh1–C28": 2.26, "C26–C28": 1.44, "Rh1–C30": 2.29, "C22–C30": 1.42, "C28–C30": 1.42}, "bader_charge_e": 0.38, "bader_charges_e": {"Rh1": 0.67, "C2": 0.04, "C4": -0.11, "C6": 0.0, "C9": 0.05, "C12": -0.07, "C14": -0.07, "C16": 0.05, "C19": 0.06, "C22": -0.08, "C24": -0.08, "C26": -0.05, "C28": -0.1, "C30": -0.05, "O32": -0.72}, "work_function_eV": {"the_layer_alone": 5.82, "with_it": 4.19}, "wavenumbers_cm-1": "247i 42 57 69 90 91 102 129 137 159 180 199 211 232 255 276 286 292 315 344 416 444 460 477 519 532 540 553 665 684 763 793 799 808 809 815 820 836 851 866 873 891 913 917 945 970 974 981 994 1010 1011 1044 1044 1052 1083 1111 1121 1151 1169 1190 1210 1224 1244 1267 1278 1297 1318 1330 1340 1341 1358 1380 1397 1420 1427 1438 1447 1460 1485 2703 2728 2835 2907 2936 2957 2966 2994 3014 3031 3055 3066 3137 3139 3146 3154 3159", "to_the_nearest_spectators_Å": ["Rh1–O(l) 2.24", "H27–O(l) 2.16", "H3–O(l) 2.44"]}}, "notes": ["Some of the clean face's values are from a cell of another width.", "Where a top lies below the reactants or the products, the barrier is only the rise to the higher of those."], "doubts": ["Some of these results are doubtful; see the notes after them."], "notes_on_the_results": {"doubts": ["Rh(cod)(Cp)*, with the layer, moves an atom of the slab by about 0.81 Å, so it doesn't simply lie on the face as that was cut.", "Rh(cod)(Cp)* has a ring that lies on the surface, and holds its Rh by only one carbon, so it's well on the way to splitting.", "Rh(cod)(Cp)* on the clean face has a ring that lies on the slab, and holds its Rh by only one carbon, so it's well on the way to splitting.", "Past the top the new bond has formed, but the products are still joined. DFT didn't follow the rest of the way, so the barrier may be too low."]}, "run_times": ["a search for a fragment's layers with the learned potential PET-MAD (160 atoms): 5,590 s on 16 vCPUs (Intel Xeon).", "anneals by molecular dynamics, and relaxations with a learned potential, and not DFT (134 atoms): 45 s on one shared H100.", "relaxations with a learned potential, and not DFT (134 atoms): 1 s on one shared H100.", "rev-vdW-DF2 relaxation of a slab in our DFT code, 5 runs (134 atoms): 206 to 1,100 s each on 16 vCPUs (AMD EPYC, Intel Xeon).", "rev-vdW-DF2 single point on a slab in our DFT code, with a search for lower electronic states, 4 runs (134 to 166 atoms): 84 to 2,418 s each on 16 vCPUs (AMD EPYC, Intel Xeon).", "a search for a fragment's poses with the learned potential PET-MAD (151 atoms): 1,930 s on 16 vCPUs (Intel Xeon).", "a search for a step's saddles with the learned potential PET-MAD, 2 runs (152 to 166 atoms): 7,191 to 9,279 s each on 16 vCPUs (AMD EPYC).", "a search for a fragment's poses among spectators with the learned potential PET-MAD (165 atoms): 2,946 s on 16 vCPUs (AMD EPYC).", "rev-vdW-DF2 search for a saddle and its ends in our DFT code, with the learned potential PET-MAD choosing the steps, 2 runs (166 atoms): 3,046 to 16,715 s each on 16 vCPUs (AMD EPYC, Intel Xeon).", "r²SCAN+rVV10 single point on a slab in our DFT code, with a search for lower electronic states, 2 runs (134 to 166 atoms): 551 to 945 s each on 16 vCPUs (Intel Xeon).", "optB88-vdW single point on a slab in our DFT code, with a search for lower electronic states, 2 runs (134 to 166 atoms): 98 to 557 s each on 16 vCPUs (AMD EPYC, Intel Xeon).", "RPBE single point on a slab in our DFT code, with a search for lower electronic states, 2 runs (134 to 166 atoms): 69 to 306 s each on 16 vCPUs (AMD EPYC, Intel Xeon).", "rev-vdW-DF2 relaxation of a held top in our DFT code, with the learned potential PET-MAD choosing the steps (166 atoms): 322 s on 16 vCPUs (AMD EPYC).", "rev-vdW-DF2 force constants of an adsorbate by finite differences in our DFT code, 6 runs (166 atoms): 2,254 to 7,867 s each on 16 vCPUs (Intel Xeon)."]}